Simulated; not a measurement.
{"formula": "Hf5In2Al", "space_group": "I4/mmm", "property": "relaxed structure and formation energy", "method": {"name": "r²SCAN", "program": "dft", "known_error": "On alloys and other crystals with few anions or none in our tests, it missed measured formation enthalpies by 0.05 eV per atom and volumes by 1.5% on average. Its competing phases and elements may have used any of our builds. Put on one zero, their energies agreed within 0.13 meV per atom in nine of ten, but about one magnetic run in fifty ended in another state."}, "notes": ["A learned potential took the relaxation's first steps, and DFT finished it. No distortion of lower symmetry was looked for, except any that an order of spins or orbitals brings, so the crystal may be unstable against one.", "The values with spin–orbit coupling rest on a further run, with no atom moved. All the others leave it out.", "The hull is built from a list of measured and predicted phases of these elements, in the same method. Most of those were relaxed by a learned potential and then loosely by DFT, which in a few left the potential's cell as it was.", "In our tests the cohesive energies of 22 transition metals missed by 0.4 eV per atom on average, and a compound carries its elements' errors in proportion.", "The states at the Fermi level are averaged over about 0.1 eV.", "A label such as Hf1 counts that element's sites, in the structure's order.", "The formation energy is relative to hcp Hf, tetragonal In and fcc Al.", "Our list of phases has no other structure of this formula, so none was compared."], "structure": {"cell": {"a": 4.307, "c": 17.991}, "sites": [["Hf", "2a", 0, 0, 0], ["Hf", "8g", 0, 0.5, 0.12], ["In", "4e", 0, 0, 0.2502], ["Al", "2b", 0, 0, 0.5]], "relaxed_in": "r²SCAN", "before_relaxation": {"source": "a calculated one from the Alexandria database", "space_group": "I4/mmm", "cell": {"a": 4.326, "c": 18.039}, "sites": [["Hf", "2a", 0, 0, 0], ["Hf", "8g", 0, 0.5, 0.1194], ["In", "4e", 0, 0, 0.2501], ["Al", "2b", 0, 0, 0.5]]}}, "values": {"formation_energy_eV_per_atom": -0.268, "energy_above_hull_meV_per_atom": 21, "cohesive_energy_eV_per_atom": 5.29, "band_gap_eV": 0.0, "states_at_fermi_level_per_eV_per_atom": 0.82, "unenhanced_sommerfeld_coefficient_mJ_per_K2_per_mol_of_atoms": 1.93, "density_g_per_cm3": 11.43, "volume_Å3_per_atom": 20.86, "magnetic_order": "none", "formation_energy_with_spin_orbit_eV_per_atom": -0.269, "band_gap_with_spin_orbit_eV": 0.0, "states_at_fermi_level_with_spin_orbit_per_eV_per_atom": 0.83, "dimensions_of_bonding": 3, "is_polar": false, "nearest_neighbours_Å": {"Hf–Al": 3.05, "Hf–Hf": 3.05, "In–In": 3.05}, "neighbours": {"Hf1": "4 Al at 3.05 Å and 8 Hf at 3.05 Å [cuboctahedron]", "Hf2": "6 Hf at 3.05 Å, 2 Al at 3.05 Å and 4 In at 3.18 Å [cuboctahedron]", "In": "4 In at 3.05 Å and 8 Hf at 3.18 Å [cuboctahedron]", "Al": "12 Hf at 3.05 Å [cuboctahedron]"}, "lowest_mixture_of_other_formulas": [{"formula": "Hf2In", "space_group": "I4/mmm", "share_of_atoms": 0.375, "formation_energy_eV_per_atom": -0.22, "structure_is_by_analogy": true}, {"formula": "Hf5In3", "space_group": "P4/mmm", "share_of_atoms": 0.333, "formation_energy_eV_per_atom": -0.231, "structure_is_from": "Alexandria"}, {"formula": "Hf4Al3", "space_group": "P6/mmm", "share_of_atoms": 0.292, "formation_energy_eV_per_atom": -0.446, "structure_is_from": "the Materials Project"}], "energy_above_that_mixture_meV_per_atom": 21}, "notes_on_the_results": {"notes": ["No lower state came from starting with parallel or opposed spins. The first, coarse run had moments, which died in the relaxation."]}, "run_times": {"relaxation_and_ground_state": ["The learned potential PET-MAD, first guess at the structure, which DFT may not use (8 atoms): 10 s on 4 vCPUs (AMD EPYC).", "r²SCAN single point, 12 runs: from 8 s (8 atoms, 243 k-points, light settings) to 25 s (16 atoms, 100 k-points, spin-polarised, light settings) on 4 vCPUs (AMD EPYC), summing to 3.3 min.", "r²SCAN relaxation, 2 runs (8 atoms, 243 k-points, spin-polarised, 5 steps): 10 to 12 s each on 16 vCPUs (AMD EPYC).", "r²SCAN single point with band energies (8 atoms, 243 k-points, bands at 127 k-points): 23 s on 4 vCPUs (AMD EPYC).", "r²SCAN single point with density of states (8 atoms, 147 k-points, 1,176-point k-mesh for the density of states): 18 s on 4 vCPUs (AMD EPYC).", "r²SCAN+SOC single point with density of states (8 atoms, 147 k-points, 1,176-point k-mesh for the density of states): 27 s on 16 vCPUs (AMD EPYC).", "Together these used 30 vCPU-minutes."]}}